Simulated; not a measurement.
{"formula": "BaPdTeO6", "space_group": "P312", "property": "point defect", "of": {"defect": "Ba vacancy"}, "method": {"name": "HSE06 supercell at one k-point, with the atoms held where r²SCAN left them after a search in PBEsol, and corrected for its size", "program": "VASP 6.6.1, with our DFT code for the band gap and the permittivities, and pydefect 0.10.1 for the correction", "known_error": "This sort of defect wasn't checked systematically, but donors' levels deeper than 0.1 eV were 0.3 eV from measured ones on average, and anion vacancies' 0.5 eV; it binds localised holes less deeply than our study in r²SCAN, by up to 2 eV in the widest gaps."}, "notes": ["Charges from +2 to −2 were calculated, in a supercell of 72 atoms whose images lie 10.4 Å apart. There, at one mean-value k-point, away from Γ, VASP relaxed 21 defect structures with PBEsol, and then, with r²SCAN, the best at each charge that the defect held. A relaxation stops, often at its first step in the second functional, once it is predicted to gain under 4 meV more in the first or 8 meV in the second, and that gain is counted. One that runs out of steps may have up to 50 meV left. The size correction (after Kumagai and Oba) uses a static permittivity of 7.7 to 11.4 by axis.", "Only the nearest neighbours are listed, so longer bonds may be left out.", "In such a compound of Pd, HSE06's gap may be too wide as well as too narrow, and the levels' depths err with it.", "The remaining notes are on the crystal's structure and ground state.", "In our tests on compounds of Rh, Ir, Pd, Pt or Au with oxygen or a halogen, the gap in r²SCAN was typically 30 to 50% narrower than HSE06's, which may itself be too wide."], "caution": "Some of these results are doubtful; see the notes after them.", "structure": {"cell": {"a": 5.22, "c": 5.841}, "sites": [["Ba", "1a", 0, 0, 0], ["Pd", "1d", "1/3", "2/3", 0.5], ["Te", "1f", "2/3", "1/3", 0.5], ["O", "6l", 0.3798, 0.0095, 0.6873]], "relaxed_in": "r²SCAN", "starting_structure": "a calculated one from the Alexandria database"}, "values": {"host_band_gap_eV": 3.32, "stable_charges": null, "transition_levels": [{"charges": "+2/-1", "above_valence_band_eV": null, "below_conduction_band_eV": null}, {"charges": "-1/-2", "above_valence_band_eV": 0.76, "below_conduction_band_eV": 2.56}]}, "ground_state": {"method": "r²SCAN", "program": "our DFT code", "energy_above_hull_meV_per_atom": 0, "magnetic_order": "none"}, "notes_on_the_results": {"notes": ["VASP then ran HSE06 on four of the defect's structures and on the perfect cell, with the atoms held. Those are the states that were stable in r²SCAN or might become so, and the hybrid hasn't tested any other charge. The valence-band top is the perfect cell's highest level, moved by r²SCAN's step from its k-point to the true top, and the gap of 3.3 eV is HSE06's by our DFT code. These values leave out spin–orbit coupling, which narrows the ground state's gap by 0.05 eV.", "As the Fermi level rises through the gap, the defect's charge seems to go from +2 to −1, then −2. (+2/−1) isn't settled: at a charge of +1, its electron might trap itself in so polar a crystal, and no distortion that would trap it was calculated. Whatever that state's energy, the charges +2 and 0 cross 0.60 eV above the valence-band top and 2.72 eV below the conduction-band bottom. The charge of −1 may not be stable at all, since the state at a charge of +1 may lie lower. (−1/−2) lies 0.76 eV above the valence-band top and 2.56 eV below the conduction-band bottom.", "Counting from the valence-band top, the study from r²SCAN's energies, in the same gap, has (+2/−1) unsettled at 0.33 eV; (−1/−2) at 0.94 eV. That study's energy at a charge of −1 isn't plain r²SCAN's, whose self-interaction tends to spread a carrier. The trapped hole's energy is taken from its orbital, as calculated in the same structure without that carrier. Not all of that study's levels are settled.", "At a charge of −2, its 6 nearest O (at first 2.68 Å away) move by under 0.05 Å on average. At a charge of −1, with one unpaired electron and 77% of the atoms' spin on one O and one Pd, its 6 nearest O (at first 2.68 Å away) move by under 0.05 Å on average. At a charge of +2, one O atom nearby moves 1.3 Å, and then has 1 O at 1.47 Å, while 5 other O atoms move 0.7 to 1.3 Å, and 4 atoms have between them formed 2 O–O bonds of 1.47 Å.", "At a charge of −1, HSE06 leaves a force of 1.1 eV/Å, net of any in the perfect cell, on an atom, so that state might gain up to some tenths of an eV by relaxing. With self-interaction taken out, the study in r²SCAN traps a hole 0.94 eV from the valence-band top, at a charge of −1. Methods can differ by half an eV or more on such a carrier, even on one structure.", "At a charge of +2 at least one starting structure didn't settle, or rearranged the whole cell, and is left out. At a charge of 0 or above, the vacancy's holes can bond the anions around it in many ways. So further starting structures brought those anions together, or moved one towards the empty site. The most promising new structures, if any, were also relaxed in r²SCAN, and count where it finds them clearly lower. A still lower one isn't ruled out.", "These further numbers aren't settled. By HSE06's own states, at +2, 0, −1 and −2, (+2/−1) lies 0.43 eV above the valence-band top."]}, "run_times": {"this_property": ["Our DFT code, r²SCAN single point (9 atoms, 81 k-points): 12 s on 4 vCPUs (Intel Xeon).", "Our DFT code, HSE06 single point with band energies (9 atoms, 81 k-points, bands at 1 k-point): 19 s on 16 vCPUs (AMD EPYC).", "Our DFT code, r²SCAN single point with band energies (9 atoms, 180 k-points, bands at 4 k-points): 16 s on 4 vCPUs (Intel Xeon).", "Our DFT code, r²SCAN DFPT Γ-point phonons, permittivity and Born charges with their ground state (9 atoms, 5×5×5 k-mesh, further k-points of its own for the field's response): 25 s on 16 vCPUs (AMD EPYC).", "pydefect, finite-size charge corrections, 25 runs: 2 to 3 s each on 4 vCPUs, summing to 53 s.", "Its runs, timed or not, include those on the perfect crystal, and the semilocal search for the defect's structures."]}}